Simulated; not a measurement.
{"formula": "CuBSeS", "space_group": "Cc", "property": "point defect", "of": {"defect": "Cu vacancy"}, "method": {"name": "HSE06 supercell at one k-point, with the atoms held where r²SCAN left them after a search in PBEsol, and corrected for its size", "program": "VASP 6.6.1, with our DFT code for the band gap and the permittivities, and pydefect 0.10.1 for the correction"}, "notes": ["Charges from +1 to −1 were calculated, in a supercell of 64 atoms whose images lie 10.3 Å apart. There, at one mean-value k-point, away from Γ, VASP relaxed six defect structures with PBEsol, and then, with r²SCAN, the best at each charge that the defect held. A relaxation stops, often at its first step in the second functional, once it is predicted to gain under 4 meV more in the first or 8 meV in the second, and that gain is counted. One that runs out of steps may have up to 50 meV left. The size correction (after Kumagai and Oba) uses a static permittivity of 9.3 to 9.8 by axis.", "A shallow level's depth isn't the hybrid's own, since the model takes its mass and permittivity from the study in r²SCAN.", "The remaining notes are on the crystal's structure and ground state.", "r²SCAN puts Cu's and Ag's filled d levels too high, so such a compound's gap is typically 0.6 to 1.1 eV too narrow, and can close."], "caution": "Some of these results are doubtful; see the notes after them.", "structure": {"cell": {"a": 7.272, "b": 7.272, "c": 5.846, "beta": 127.08}, "sites": [["Cu", "4a", 0, 0.137, 0], ["B", "4a", 0.0228, 0.385, 0.5011], ["Se", "4a", 0.165, 0.1479, 0.7502], ["S", "4a", 0.1161, 0.4019, 0.2516]], "relaxed_in": "r²SCAN", "starting_structure": "a calculated one from the Open Quantum Materials Database"}, "values": {"host_band_gap_eV": 2.37, "stable_charges": [0, -1], "transition_levels": [{"charges": "0/-1", "above_valence_band_eV": 0.07, "below_conduction_band_eV": 2.31, "kind": "shallow acceptor"}]}, "ground_state": {"method": "r²SCAN", "program": "our DFT code", "energy_above_hull_meV_per_atom": 35, "magnetic_order": "none"}, "notes_on_the_results": {"notes": ["VASP then ran HSE06 on two of the defect's structures and on the perfect cell, with the atoms held. Those are the states that were stable in r²SCAN or might become so, and the hybrid hasn't tested any other charge. The valence-band top is the perfect cell's highest level, moved by r²SCAN's step from its k-point to the true top, and the gap of 2.4 eV is HSE06's by our DFT code.", "As the Fermi level rises through the gap, the defect's charge goes from 0 to −1. (0/−1) is shallow: no deeper state of its hole was found, and a hydrogen-like model with a calculated band mass of 0.44 free-electron masses binds it by roughly 0.066 eV. No positive state was found to be stable in the gap.", "Counting from the valence-band top, the study from r²SCAN's energies, in the same gap, has (0/−1) shallow, about 0.066 eV from the valence-band top by a hydrogen-like model.", "At a charge of −1, its 2 nearest S (at first 2.26 Å away) move about 0.05 Å inwards, and its 2 nearest Se (at first 2.39 Å away) move about 0.1 Å inwards.", "In HSE06 some of the charge is in a band at a charge of 0, so that state is left out.", "These further numbers aren't settled. A state at a charge of 0 isn't counted, since some of the charge is in a band. If it is counted, then by HSE06's own states, at 0 and −1, (0/−1) lies 0.06 eV above the valence-band top. The energy of so spread a hole depends on the cell. At its one k-point, the perfect crystal's highest filled level lies 0.23 eV below the valence-band top, and the hole gains up to 0.13 eV by exchange with itself."], "on_the_method": {"known_error": "This sort of defect wasn't checked systematically, but donors' levels deeper than 0.1 eV were 0.3 eV from measured ones on average, and anion vacancies' 0.5 eV."}}, "run_times": {"this_property": ["Our DFT code, r²SCAN single point (8 atoms, 75 k-points): 12 s on 4 vCPUs (AMD EPYC).", "Our DFT code, HSE06 single point with band energies (8 atoms, 75 k-points, bands at 2 k-points): 49 s on 16 vCPUs (AMD EPYC).", "Our DFT code, r²SCAN single point with band energies (8 atoms, 150 k-points, bands at 4 k-points): 15 s on 4 vCPUs (AMD EPYC).", "Our DFT code, r²SCAN DFPT Γ-point phonons, permittivity and Born charges with their ground state (8 atoms, 120 k-points, further k-points of its own for the field's response): 44 s on 16 vCPUs (AMD EPYC).", "pydefect, finite-size charge corrections, 6 runs: 2 to 3 s each on 4 vCPUs, summing to 15 s.", "Its runs, timed or not, include those on the perfect crystal, and the semilocal search for the defect's structures."]}}